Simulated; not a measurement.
{"step": "Al(N(CH3)2)I2* → AlI2* + N(CH3)2*", "face": "D0₂₃-ZrAl₃(110)", "about": "Part of a network of reactions for the thermal atomic layer deposition of ZrAl3 on itself. The slab was cut from the crystal at rev-vdW-DF2's lattice (a = 4.007, c = 17.296 Å), and is 8.6 Å thick, with its lowest 57% of atoms held and Al outermost. In rev-vdW-DF2 it had the lowest surface energy of 26 endings of 5 low-index faces that aren't polar, each in its smallest cell, at chemical potentials midway between those of the film's equilibria with its two neighbouring solids. In rev-vdW-DF2's tests of this slab with Cl, CO and an adatom, a finer k-mesh than the energies' moved an energy of adsorption by up to 0.03 eV (1.9%), a wider cell (where the site was the same) by 0.01 eV (0.7%), and more held layers by 0.05 eV (3.6%), where the percentages are of those energies' mean size. The film is taken to be this form of the crystal, though it may grow in another, or be amorphous.", "method": "Plane-wave PAW DFT in our DFT code. rev-vdW-DF2 made the structures and vibrations, from starts that learned potentials proposed, and r²SCAN+rVV10, optB88-vdW and RPBE are single points on those structures. optB88-vdW is close kin to rev-vdW-DF2, so their agreement shows little, and RPBE has no dispersion, so it binds large fragments too weakly. A star marks what is adsorbed. Each fragment is alone in its cell on a clean face, where a film that grows is crowded and rough. Energies are electronic, with no zero-point energy unless they say so. The slab is Al66Zr18, with its lowest 48 atoms held, in a cell of 1.47 nm² by 25 Å, with a dipole correction. Its k-mesh is 2×2 shifted for structures and 3×3 shifted for energies, which are extrapolated from a Gaussian smearing of 0.2 eV. Each energy had a search for lower electronic states. rev-vdW-DF2's also tested for a magnet, and the other methods have spin only where it found one. Wavenumbers are with the slab held still, so by the reduced mass the stretch of a bond to one of its atoms is too low, by up to about half where that atom is much the lighter. Reactants and products are each at their lowest found, and apart, from runs that aren't among those timed here. Free molecules and solids were relaxed in rev-vdW-DF2 too, in cells and meshes of their own, and each method has one cutoff for them and the slab. Atoms count as bonded within 1.22 times the sum of their covalent radii plus 0.1 Å, and hollows of different stacking aren't told apart.", "search": "The learned potential PET-MAD began 18 scans and 40 guesses with the bonds half made, and refined the lowest, which it also tried at 24 other places. Another learned potential climbed from 32 copies of the lowest tops. DFT tried 2 of the lowest paths, and a lower one may exist. Moves between sites and conformers are taken to be faster than the step. One calculator jumped between all these structures, which is the likely cause of any warning on its trajectory's energy.", "known_errors": ["Against 15 barriers of small molecules on Ru, Rh, Ir and NiAl, derived from measurements (three are those of functionals that match molecular beams, one of them RPBE), the mean absolute error was 0.41 eV (46% of the mean size) in rev-vdW-DF2, 0.50 (55%) in r²SCAN+rVV10, 0.35 (39%) in optB88-vdW and 0.16 (18%) in RPBE. On average rev-vdW-DF2 put the 7 from the gas 0.56 eV (77%) too low, the 5 splittings on the surface 0.29 eV (31%) too low and the 3 recombinations 0.28 eV (22%) too high. In rev-vdW-DF2, 29 differences between them of over 0.2 eV (0.87 on average) were 58% off, and 86% had the right sign. So rev-vdW-DF2 missed our pass mark (0.2 eV and 25%, with differences under 50% off and 85% right in sign). RPBE met it. Trends between faces are barely tested. No measured case had a halogen, a precursor or a large ligand, or was on Mo or a silicide.", "In all 26 whole reactions that were checked against tabulated enthalpies (of metal halides, carbonyls and RuO₄), all four methods put the way from the gaseous precursor to the film too far uphill, by a mean 1.6 to 1.9 eV a molecule (47% to 57% of the mean size). Their spread doesn't show this error, and how it's shared among the steps is unknown.", "A random 162 steps were searched again on PET-MAD alone, about three times as hard and from another seed. In rev-vdW-DF2 its top was over 0.1 eV lower (about 14% of a typical barrier) in 24, and that much higher in 11. Only 10 of the lower ones were converged saddles that lead to the products, and those were at most 0.5 eV lower.", "As a test of the program alone, VASP made r²SCAN+rVV10 single points on the same structures for 1099 steps of smaller fragments without spin. Its barriers differed from our DFT code's by a mean 0.004 eV (0.6% of their mean size), and by at most 0.03."], "outcome": "The top is a saddle that was converged on DFT's forces, with a negative curvature along its mode. DFT relaxations from its two sides gave the structures before and after it. Those could stop at 0.05 eV/Å, so either may be a shelf and no true minimum.", "top_above_the_reactants_eV": {"rev-vdW-DF2": 0.65, "r²SCAN+rVV10": 0.73, "optB88-vdW": 0.64, "RPBE": 0.54, "range": "0.19 eV, 30% of their mean size (0.09 eV without RPBE)"}, "top_above_the_free_molecule_eV": {"rev-vdW-DF2": -2.2, "r²SCAN+rVV10": -2.23, "optB88-vdW": -2.17, "RPBE": -0.97, "range": "1.26 eV, 67% of their mean size (0.06 eV without RPBE)", "signs": "agree"}, "reaction_energy_eV": {"rev-vdW-DF2": -0.15, "r²SCAN+rVV10": -0.13, "optB88-vdW": -0.12, "RPBE": -0.32, "range": "0.20 eV, 111% of their mean size (0.03 eV without RPBE)", "signs": "agree"}, "rates": {"about": "By transition-state theory, at kT/h over the highest in free energy of the top and the two sides, with no tunnelling, diffusion or count of equivalent paths. Where two fragments meet, a constant is per site, and is to be multiplied by both coverages. The adsorbate's atoms vibrate harmonically on a rigid slab, with imaginary modes and those under 50 cm⁻¹ raised to that, which understates the entropy of what is loosely bound.", "°C": [200, 300, 400], "forward": {"rev-vdW-DF2_zero_point_change_to_the_top_eV": -0.05, "rev-vdW-DF2_prefactor_over_the_top_at_300_°C_per_s": "1.7e+13", "log10_rate_constant_per_s": {"rev-vdW-DF2": [6.8, 8.0, 8.8], "r²SCAN+rVV10": [5.9, 7.2, 8.1], "optB88-vdW": [6.9, 8.0, 8.8], "RPBE": [8.0, 8.9, 9.6], "range": [2.1, 1.7, 1.5], "range_without_RPBE": [1.0, 0.8, 0.7]}}, "backward": {"rev-vdW-DF2_zero_point_change_to_the_top_eV": -0.03, "rev-vdW-DF2_prefactor_over_the_top_at_300_°C_per_s": "7.2e+12", "log10_rate_constant_per_s": {"rev-vdW-DF2": [4.6, 6.1, 7.1], "r²SCAN+rVV10": [3.9, 5.5, 6.6], "optB88-vdW": [5.0, 6.4, 7.4], "RPBE": [4.0, 5.6, 6.7], "range": [1.1, 0.9, 0.8], "range_without_RPBE": [1.1, 0.9, 0.8]}}, "from_the_gas": {"about": "Of an ideal gas that is trapped at every collision, and then either leaves or takes this step, on 15 sites a nm².", "collisions_per_site_and_s_at_10_Pa": [4500.0, 4100.0, 3800.0], "log10_chance_per_collision": {"rev-vdW-DF2": [0.0, 0.0, 0.0], "r²SCAN+rVV10": [0.0, 0.0, 0.0], "optB88-vdW": [0.0, 0.0, 0.0], "RPBE": [0.0, 0.0, 0.0], "range": [0.0, 0.0, 0.0], "range_without_RPBE": [0.0, 0.0, 0.0]}}}, "in_rev-vdW-DF2": {"apart": {"Al(N(CH3)2)I2*": "Al to 3 Al and 1 Zr; N to 1 Al; I to 1 Al (×2)", "AlI2*": "Al to 4 Al and 1 Zr; I to 1 Al (×2)", "N(CH3)2*": "N to 2 Al"}, "along_the_path": {"before": {"eV_against_the_top_on_the_structures_mesh": -0.65, "parting_Al1–N6_Å": 2.0, "bonded": "Al to 3 Al and 1 Zr; N to 1 Al; I to 1 Al (×2)"}, "top": {"eV_against_the_top_on_the_structures_mesh": 0.0, "parting_Al1–N6_Å": 3.1, "bonded": "Al to 4 Al and 1 Zr; N to 1 Al; I to 1 Al (×2)"}, "after": {"eV_against_the_top_on_the_structures_mesh": -0.78, "parting_Al1–N6_Å": 3.94, "bonded": "Al to 4 Al and 1 Zr; N to 2 Al; I to 1 Al (×2)"}}, "at_the_top": {"bonds_to_the_slab_Å": {"Al1–Zr(s)": [2.71], "Al1–Al(s)": [2.9, 2.91, 2.96, 3.04], "N6–Al(s)": [1.86], "I11–Al(s)": [2.96], "I12–Al(s)": [3.04]}, "own_bonds_Å": {"C2–N6": 1.46, "N6–C7": 1.46, "Al1–I11": 2.67, "Al1–I12": 2.65}, "bader_charge_e": -1.4, "bader_charges_e": {"Al1": 0.76, "C2": 0.32, "N6": -1.38, "C7": 0.32, "I11": -0.7, "I12": -0.69}, "work_function_eV": {"clean": 4.21, "with_it": 4.2}, "d_band_centre_of_the_bonded_atoms_when_clean_eV": 1.24, "largest_move_of_a_slab_atom_Å": 0.16, "wavenumbers_cm-1": "114i 24 32 38 58 68 74 95 123 137 167 216 238 267 278 313 317 491 935 1039 1067 1112 1131 1225 1388 1408 1411 1424 1437 1460 2837 2861 2892 2906 2982 2986", "structure_Å": "Al1 0.00 0.00 1.24; C2 -1.17 -3.01 2.61; H3 -1.11 -2.44 3.56; H4 -1.51 -4.03 2.87; H5 -1.95 -2.54 1.99; N6 0.11 -3.02 1.93; C7 1.13 -3.65 2.76; H8 1.25 -3.10 3.72; H9 2.11 -3.65 2.25; H10 0.87 -4.70 3.01; I11 2.13 0.12 2.85; I12 -2.08 0.66 2.74; Zr(s) 0.02 -0.18 -1.46; Al(s) 2.56 -0.65 0.02; Al(s) 0.54 -2.64 0.15; Al(s) -2.64 0.37 -0.23; Al(s) -0.56 2.45 -0.33"}}, "notes": ["No barrier was sought between the gas and its adsorbed state."], "run_times": ["a search for a fragment's poses with the learned potential PET-MAD (96 atoms): 684 s on 16 vCPUs (AMD EPYC).", "a search for a step's saddles with the learned potential PET-MAD (96 atoms): 1,383 s on 16 vCPUs (AMD EPYC).", "rev-vdW-DF2 search for a saddle and its ends in our DFT code, with the learned potential PET-MAD choosing the steps (96 atoms): 1,344 s on 16 vCPUs (Intel Xeon).", "rev-vdW-DF2 relaxation of a slab in our DFT code (84 atoms): 34 s on 16 vCPUs (Intel Xeon).", "rev-vdW-DF2 single point on a slab in our DFT code, with a search for lower electronic states, 3 runs (84 to 96 atoms): 63 to 272 s each on 16 vCPUs (AMD EPYC, Intel Xeon).", "r²SCAN+rVV10 single point on a slab in our DFT code, with a search for lower electronic states, 2 runs (84 to 96 atoms): 99 to 139 s each on 16 vCPUs (AMD EPYC).", "optB88-vdW single point on a slab in our DFT code, with a search for lower electronic states, 2 runs (84 to 96 atoms): 46 to 56 s each on 16 vCPUs (AMD EPYC).", "RPBE single point on a slab in our DFT code, with a search for lower electronic states, 2 runs (84 to 96 atoms): 31 to 64 s each on 16 vCPUs (AMD EPYC, Intel Xeon).", "searches for saddles and their ends with a learned potential, and not DFT (96 atoms): 47 s on one shared H100.", "rev-vdW-DF2 force constants of an adsorbate by finite differences in our DFT code, 2 runs (96 atoms): 953 to 1,646 s each on 16 vCPUs (Intel Xeon)."]}